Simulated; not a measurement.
{"formula": "Ba3Ir4Sn4", "space_group": "I-43m", "property": "electric field gradients and quadrupole couplings", "method": {"name": "r²SCAN", "program": "dft", "known_error": "These runs use's own PAW data, which differ from the ground state's."}, "notes": ["The gradients are for atoms at rest. Vzz is the tensor's principal value of largest size. A coupling is the size of eQVzz/h, for the isotope's tabulated quadrupole moment Q (Stone, IAEA, INDC(NDS)-0833, 2021).", "Spin–orbit coupling is left out, which can move the gradients at and beside Ir and Sn. In our tests it moved some heavy elements' by next to nothing, and Bi's in Bi₂Se₃ by over half."], "caution": "Some of these results are doubtful; see the notes after them.", "structure": {"cell": {"a": 8.247}, "sites": [["Ba", "6b", 0, 0.5, 0.5], ["Ir", "8c", 0.1222, 0.1222, 0.1222], ["Sn", "8c", 0.3069, 0.3069, 0.3069]], "relaxed_in": "r²SCAN", "starting_structure": "a calculated one, made by putting other elements into a structure from the Materials Project or the Crystallography Open Database and relaxing it with the learned potential PET-OMat"}, "values": {"sites": {"Ba": {"Vzz_1e21_V_per_m2": -26.0, "asymmetry": 0.0, "isotope": "137Ba", "quadrupole_coupling_size_MHz": 149, "highest_NQR_line_MHz": 74.3}, "Ir": {"Vzz_1e21_V_per_m2": -2.0, "asymmetry": 0.0, "Vzz_axis": "along ⟨111⟩ (towards a neighbouring Sn)", "isotope": "191Ir", "quadrupole_coupling_size_MHz": 39.4, "highest_NQR_line_MHz": 19.7}, "Sn": {"Vzz_1e21_V_per_m2": -16.6, "asymmetry": 0.0}}}, "ground_state": {"method": "r²SCAN", "program": "dft", "energy_above_hull_meV_per_atom": 0, "magnetic_order": "none"}, "notes_on_the_results": {"notes": ["Among the atoms of Ir, Vzz lies along 4 different directions.", "By Löwdin's projections in the DFT code, Ir's d orbitals hold 8.12 electrons, and dxy + dx²−y² − (dxz + dyz)/2 − dz² is +0.09, with z along the axis of Vzz. These counts move charge from anions to cations, so they compare only between sites with like neighbours, and to about 0.03 electron. A positive imbalance makes Vzz more positive, but uneven p orbitals, which aren't counted, often outweigh it.", "The gradient at Ir is less sure than the known error says.", "At Ba and Sn, a coarser mesh of k-points may change the gradient by up to a quarter, or by 0.04 × 10²¹ V/m² where it is small."]}, "run_times": {"this_property": ["r²SCAN single point with electric field gradients (11 atoms, 9×9×9 k-mesh): 20 s on 4 vCPUs (Intel Xeon).", "r²SCAN single point with electric field gradients on a coarser k-mesh as a check (11 atoms, 7×7×7 k-mesh): 10 s on 4 vCPUs (AMD EPYC).", "r²SCAN single point (11 atoms, 7×7×7 k-mesh): 26 s on 4 vCPUs (AMD EPYC).", "Together these used 3.7 vCPU-minutes."]}}